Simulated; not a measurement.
{"material": "AlAs₀.₆₂₅P₀.₃₇₅/Ge on Ge(110)", "family": "junctions between semiconductors of different families", "design": {"substrate": "Ge", "face": "110", "first": "AlAs0.625P0.375", "second": "Ge"}, "junction": "AlAs₀.₆₂₅P₀.₃₇₅/Ge on Ge(110)", "substrate": "Ge", "face": "110", "method": "VASP. Each layer is strained to the substrate's lattice and relaxed in r²SCAN+rVV10. Its band edges are HSE06's, plus the shift that spin–orbit coupling gives the valence edge in r²SCAN. A superlattice of the two, relaxed in r²SCAN, lines them up. An alloy's conduction edge is the centre of its lowest unfolded valley. Its valence edge comes from the centre of its cell's three top levels, split again by the standard three-band formula, with its parents' calculated splitting under this strain and the cell's own strength of spin–orbit coupling.", "check_against_measurements": {"summary": "Against 14 measured junctions between families, the barrier for holes missed by 0.38 eV on average and by up to 0.75. Ten have germanium or its tin alloy as one side, six of them from one laboratory, and all ten steps came out too large in size. Only two join a III–V to a II–VI, and both came out about 0.2 eV too small. The other two, with silicon and copper chloride, came out 0.6 eV too small, and silicon-rich layers were left out of these rules after that was seen. Ten were measured on (001), where the offset depends on the interface's make-up, and all were calculated on (110). Barriers for electrons missed by 0.34 on average, their changes were no better than predicting none, and the gaps weren't scored.", "properties": {"barrier for holes": {"bar": "missed, with values 0.38 eV off on average against a bar of 0.34, though its error in a change is 0.17 where predicting no change has 0.49", "least_change_taken_as_resolved": "0.65 eV"}}, "failed": {"barrier for electrons": "an error in a change of 0.34 eV, against a bar of 0.17 and 0.33 for predicting no change"}}, "limits": "The atoms are at rest and the interfaces abrupt. Each layer is taken as coherent and uniform, whether or not it could be grown so. This method's gaps are mostly too small, by up to about 0.3 eV in cubic III–V compounds, 0.5 in cubic II–VI ones and 0.9 in ZnO, so it can close a narrow gap that is really open. Real interfaces between families mix and dope each other, which is left out. Against the centre of the top levels in cells of 256 atoms, in r²SCAN without spin–orbit coupling, an alloy's valence edge was mostly within 0.04 eV, but up to 0.12 too low in alloys of very unlike anions, whose highest, partly localised level lay up to 0.18 above it. The small cell also mixes the valleys, so the conduction edge can lie 0.3 eV above the cell's lowest level, and is then uncertain by about 0.1.", "definition": "A barrier is the step in energy that a carrier meets in passing from the first layer into the second, as the mean of the superlattice's two interfaces. For electrons it is the second layer's conduction edge less the first's, and for holes the first layer's valence edge less the second's.", "barriers_eV": {"HSE06": {"electrons": 0.114, "holes": -1.335}, "HSE06 with spin–orbit coupling": {"electrons": 0.114, "holes": -1.384}}, "alignment_as_calculated": "of type II, with electrons in the first layer and holes in the second, whose edges lie 0.60 eV apart (within the method's error of touching), though its smaller barrier is near enough to zero for the method's error to change the type", "first_layer": {"material": "AlAs0.625P0.375", "cell": "one special quasirandom structure of 32 atoms", "unstrained_a_by_Vegards_law_A": 5.59, "mean_strain_in_plane_percent": 1.07, "strain_along_growth_axis_percent": -0.65, "mean_tensile_stress_in_plane_GPa": 1.9, "mean_bond_lengths_A": {"Al–As": 2.456, "Al–P": 2.394}, "band_gap_eV": {"HSE06": 2.033, "HSE06 with spin–orbit coupling": 1.987}, "HSE06_valleys_above_conduction_edge_eV": {"X": [0.0, 0.0, 0.03], "Δ": [0.15, 0.15, 0.17], "L": [0.86, 0.86, 1.0, 1.01], "Γ": [1.05]}, "splitting_of_top_two_valence_bands_from_its_parents_under_this_strain_eV": 0.096, "small_cells_own_highest_level_above_the_valence_edge_eV": 0.024, "structure_before_relaxing": {"cell_A": [[7.99, 0.0, 0.0], [0.0, 11.3, 0.0], [0.0, 0.0, 7.855]], "symbols": ["Al", "As", "Al", "As", "Al", "As", "Al", "As", "Al", "As", "Al", "As", "Al", "As", "Al", "P", "Al", "As", "Al", "As", "Al", "As", "Al", "P", "Al", "P", "Al", "P", "Al", "P", "Al", "P"], "positions_A": [[0.0, 0.0, 0.982], [0.0, 1.412, 2.946], [1.998, 2.825, 2.946], [1.998, 4.238, 0.982], [0.0, 0.0, 4.909], [0.0, 1.412, 6.873], [1.998, 2.825, 6.873], [1.998, 4.238, 4.909], [0.0, 5.65, 0.982], [0.0, 7.062, 2.946], [1.998, 8.475, 2.946], [1.998, 9.888, 0.982], [0.0, 5.65, 4.909], [0.0, 7.062, 6.873], [1.998, 8.475, 6.873], [1.998, 9.888, 4.909], [3.995, 0.0, 0.982], [3.995, 1.412, 2.946], [5.993, 2.825, 2.946], [5.993, 4.238, 0.982], [3.995, 0.0, 4.909], [3.995, 1.412, 6.873], [5.993, 2.825, 6.873], [5.993, 4.238, 4.909], [3.995, 5.65, 0.982], [3.995, 7.062, 2.946], [5.993, 8.475, 2.946], [5.993, 9.888, 0.982], [3.995, 5.65, 4.909], [3.995, 7.062, 6.873], [5.993, 8.475, 6.873], [5.993, 9.888, 4.909]]}, "structure_after_relaxing": {"cell_A": [[7.99, 0.0, 0.0], [0.0, 11.3, 0.0], [0.0, 0.0, 7.854]], "symbols": ["Al", "As", "Al", "As", "Al", "As", "Al", "As", "Al", "As", "Al", "As", "Al", "As", "Al", "P", "Al", "As", "Al", "As", "Al", "As", "Al", "P", "Al", "P", "Al", "P", "Al", "P", "Al", "P"], "positions_A": [[-0.051, -0.054, 0.982], [-0.016, 1.394, 2.96], [2.004, 2.807, 2.947], [2.015, 4.269, 0.982], [-0.002, -0.098, 4.909], [-0.016, 1.394, 6.857], [2.004, 2.807, 6.87], [2.013, 4.27, 4.909], [-0.001, 5.667, 0.982], [-0.014, 7.096, 2.96], [2.043, 8.458, 2.993], [2.01, 9.871, 0.982], [-0.049, 5.622, 4.909], [-0.014, 7.096, 6.857], [2.043, 8.458, 6.825], [2.012, 9.869, 4.909], [4.044, -0.036, 0.982], [4.01, 1.396, 2.96], [5.986, 2.853, 2.993], [5.976, 4.267, 0.982], [3.997, -0.081, 4.909], [4.01, 1.396, 6.857], [5.986, 2.853, 6.824], [5.975, 4.269, 4.909], [3.999, 5.739, 0.982], [4.01, 7.092, 2.96], [5.949, 8.502, 2.948], [5.978, 9.867, 0.982], [4.042, 5.694, 4.909], [4.01, 7.092, 6.857], [5.949, 8.502, 6.869], [5.979, 9.869, 4.909]]}}, "second_layer": {"material": "Ge", "cell": "four atoms", "unstrained_a_by_Vegards_law_A": 5.65, "mean_strain_in_plane_percent": 0.0, "strain_along_growth_axis_percent": -0.0, "mean_tensile_stress_in_plane_GPa": -0.1, "mean_bond_lengths_A": {"Ge–Ge": 2.447}, "band_gap_eV": {"HSE06": 0.812, "HSE06 with spin–orbit coupling": 0.716}, "HSE06_valleys_above_conduction_edge_eV": {"L": [-0.0, -0.0, 0.0, 0.0], "Γ": [0.09], "Δ": [0.24, 0.24, 0.24], "X": [0.44, 0.44, 0.44]}, "r2SCAN_splitting_of_top_two_valence_bands_eV": 0.0, "structure_before_relaxing": {"cell_A": [[3.995, 0.0, 0.0], [0.0, 5.65, 0.0], [0.0, 0.0, 3.995]], "symbols": ["Ge", "Ge", "Ge", "Ge"], "positions_A": [[0.0, 0.0, 0.999], [0.0, 1.412, 2.996], [1.998, 2.825, 2.996], [1.998, 4.238, 0.999]]}, "structure_after_relaxing": {"cell_A": [[3.995, 0.0, 0.0], [0.0, 5.65, 0.0], [0.0, 0.0, 3.995]], "symbols": ["Ge", "Ge", "Ge", "Ge"], "positions_A": [[0.0, 0.0, 0.999], [0.0, 1.412, 2.996], [1.998, 2.825, 2.996], [1.998, 4.238, 0.999]]}}, "superlattice_before_relaxing": {"cell_A": [[7.99, 0.0, 0.0], [0.0, 11.3, 0.0], [0.0, 0.0, 31.688]], "symbols": ["Al", "As", "Al", "As", "Al", "As", "Al", "As", "Al", "As", "Al", "As", "Al", "As", "Al", "P", "Al", "As", "Al", "As", "Al", "As", "Al", "P", "Al", "P", "Al", "P", "Al", "P", "Al", "P", "Al", "As", "Al", "As", "Al", "As", "Al", "As", "Al", "As", "Al", "As", "Al", "As", "Al", "P", "Al", "As", "Al", "As", "Al", "As", "Al", "P", "Al", "P", "Al", "P", "Al", "P", "Al", "P", "Ge", "Ge", "Ge", "Ge", "Ge", "Ge", "Ge", "Ge", "Ge", "Ge", "Ge", "Ge", "Ge", "Ge", "Ge", "Ge", "Ge", "Ge", "Ge", "Ge", "Ge", "Ge", "Ge", "Ge", "Ge", "Ge", "Ge", "Ge", "Ge", "Ge", "Ge", "Ge", "Ge", "Ge", "Ge", "Ge", "Ge", "Ge", "Ge", "Ge", "Ge", "Ge", "Ge", "Ge", "Ge", "Ge", "Ge", "Ge", "Ge", "Ge", "Ge", "Ge", "Ge", "Ge", "Ge", "Ge", "Ge", "Ge", "Ge", "Ge", "Ge", "Ge", "Ge", "Ge"], "positions_A": [[7.94, 11.246, 0.982], [7.975, 1.394, 2.96], [2.004, 2.807, 2.947], [2.015, 4.269, 0.982], [7.988, 11.202, 4.909], [7.975, 1.394, 6.857], [2.004, 2.807, 6.87], [2.013, 4.27, 4.909], [7.989, 5.667, 0.982], [7.977, 7.096, 2.96], [2.043, 8.458, 2.993], [2.01, 9.871, 0.982], [7.941, 5.622, 4.909], [7.977, 7.096, 6.857], [2.043, 8.458, 6.825], [2.012, 9.869, 4.909], [4.044, 11.264, 0.982], [4.01, 1.396, 2.96], [5.986, 2.853, 2.993], [5.976, 4.267, 0.982], [3.997, 11.219, 4.909], [4.01, 1.396, 6.857], [5.986, 2.853, 6.824], [5.975, 4.269, 4.909], [3.999, 5.739, 0.982], [4.01, 7.092, 2.96], [5.949, 8.502, 2.948], [5.978, 9.867, 0.982], [4.042, 5.694, 4.909], [4.01, 7.092, 6.857], [5.949, 8.502, 6.869], [5.979, 9.869, 4.909], [7.94, 11.246, 8.835], [7.975, 1.394, 10.814], [2.004, 2.807, 10.801], [2.015, 4.269, 8.835], [7.988, 11.202, 12.762], [7.975, 1.394, 14.711], [2.004, 2.807, 14.724], [2.013, 4.27, 12.762], [7.989, 5.667, 8.835], [7.977, 7.096, 10.814], [2.043, 8.458, 10.846], [2.01, 9.871, 8.835], [7.941, 5.622, 12.762], [7.977, 7.096, 14.711], [2.043, 8.458, 14.678], [2.012, 9.869, 12.762], [4.044, 11.264, 8.835], [4.01, 1.396, 10.814], [5.986, 2.853, 10.847], [5.976, 4.267, 8.835], [3.997, 11.219, 12.762], [4.01, 1.396, 14.711], [5.986, 2.853, 14.677], [5.975, 4.269, 12.762], [3.999, 5.739, 8.835], [4.01, 7.092, 10.814], [5.949, 8.502, 10.802], [5.978, 9.867, 8.835], [4.042, 5.694, 12.762], [4.01, 7.092, 14.711], [5.949, 8.502, 14.723], [5.979, 9.869, 12.762], [7.99, 0.0, 16.706], [7.99, 1.412, 18.704], [1.998, 2.825, 18.704], [1.998, 4.238, 16.706], [7.99, 0.0, 20.701], [7.99, 1.412, 22.699], [1.998, 2.825, 22.699], [1.998, 4.238, 20.701], [7.99, 0.0, 24.697], [7.99, 1.412, 26.694], [1.998, 2.825, 26.694], [1.998, 4.238, 24.697], [7.99, 0.0, 28.692], [7.99, 1.412, 30.689], [1.998, 2.825, 30.689], [1.998, 4.238, 28.692], [7.99, 5.65, 16.706], [7.99, 7.062, 18.704], [1.998, 8.475, 18.704], [1.998, 9.888, 16.706], [7.99, 5.65, 20.701], [7.99, 7.062, 22.699], [1.998, 8.475, 22.699], [1.998, 9.888, 20.701], [7.99, 5.65, 24.697], [7.99, 7.062, 26.694], [1.998, 8.475, 26.694], [1.998, 9.888, 24.697], [7.99, 5.65, 28.692], [7.99, 7.062, 30.689], [1.998, 8.475, 30.689], [1.998, 9.888, 28.692], [3.995, 0.0, 16.706], [3.995, 1.412, 18.704], [5.993, 2.825, 18.704], [5.993, 4.238, 16.706], [3.995, 0.0, 20.701], [3.995, 1.412, 22.699], [5.993, 2.825, 22.699], [5.993, 4.238, 20.701], [3.995, 0.0, 24.697], [3.995, 1.412, 26.694], [5.993, 2.825, 26.694], [5.993, 4.238, 24.697], [3.995, 0.0, 28.692], [3.995, 1.412, 30.689], [5.993, 2.825, 30.689], [5.993, 4.238, 28.692], [3.995, 5.65, 16.706], [3.995, 7.062, 18.704], [5.993, 8.475, 18.704], [5.993, 9.888, 16.706], [3.995, 5.65, 20.701], [3.995, 7.062, 22.699], [5.993, 8.475, 22.699], [5.993, 9.888, 20.701], [3.995, 5.65, 24.697], [3.995, 7.062, 26.694], [5.993, 8.475, 26.694], [5.993, 9.888, 24.697], [3.995, 5.65, 28.692], [3.995, 7.062, 30.689], [5.993, 8.475, 30.689], [5.993, 9.888, 28.692]]}, "superlattice_after_relaxing": {"cell_A": [[7.99, 0.0, 0.0], [0.0, 11.3, 0.0], [0.0, 0.0, 31.688]], "symbols": ["Al", "As", "Al", "As", "Al", "As", "Al", "As", "Al", "As", "Al", "As", "Al", "As", "Al", "P", "Al", "As", "Al", "As", "Al", "As", "Al", "P", "Al", "P", "Al", "P", "Al", "P", "Al", "P", "Al", "As", "Al", "As", "Al", "As", "Al", "As", "Al", "As", "Al", "As", "Al", "As", "Al", "P", "Al", "As", "Al", "As", "Al", "As", "Al", "P", "Al", "P", "Al", "P", "Al", "P", "Al", "P", "Ge", "Ge", "Ge", "Ge", "Ge", "Ge", "Ge", "Ge", "Ge", "Ge", "Ge", "Ge", "Ge", "Ge", "Ge", "Ge", "Ge", "Ge", "Ge", "Ge", "Ge", "Ge", "Ge", "Ge", "Ge", "Ge", "Ge", "Ge", "Ge", "Ge", "Ge", "Ge", "Ge", "Ge", "Ge", "Ge", "Ge", "Ge", "Ge", "Ge", "Ge", "Ge", "Ge", "Ge", "Ge", "Ge", "Ge", "Ge", "Ge", "Ge", "Ge", "Ge", "Ge", "Ge", "Ge", "Ge", "Ge", "Ge", "Ge", "Ge", "Ge", "Ge", "Ge", "Ge"], "positions_A": [[7.936, 11.205, 0.985], [7.974, 1.302, 2.997], [2.001, 2.699, 2.96], [2.007, 4.192, 1.016], [7.988, 11.113, 4.932], [7.975, 1.314, 6.871], [2.003, 2.725, 6.866], [2.014, 4.188, 4.904], [7.991, 5.61, 0.984], [7.975, 7.012, 2.984], [2.042, 8.364, 3.009], [2.004, 9.828, 1.025], [7.942, 5.537, 4.925], [7.977, 7.014, 6.87], [2.043, 8.374, 6.829], [2.012, 9.786, 4.916], [4.049, 11.215, 0.965], [4.012, 1.302, 2.981], [5.989, 2.75, 3.018], [5.985, 4.196, 1.03], [3.998, 11.132, 4.926], [4.009, 1.316, 6.868], [5.987, 2.769, 6.827], [5.975, 4.187, 4.917], [3.996, 5.652, 1.052], [4.012, 7.009, 3.016], [5.95, 8.413, 2.96], [5.985, 9.812, 1.011], [4.043, 5.61, 4.942], [4.01, 7.011, 6.878], [5.949, 8.417, 6.868], [5.979, 9.786, 4.915], [7.939, 11.165, 8.843], [7.974, 1.311, 10.823], [2.003, 2.72, 10.786], [2.015, 4.186, 8.827], [7.989, 11.098, 12.758], [7.982, 1.337, 14.675], [1.999, 2.762, 14.715], [2.014, 4.187, 12.73], [7.989, 5.583, 8.844], [7.976, 7.016, 10.822], [2.043, 8.373, 10.83], [2.009, 9.793, 8.83], [7.944, 5.524, 12.76], [7.983, 7.025, 14.697], [2.049, 8.406, 14.679], [2.013, 9.779, 12.737], [4.043, 11.183, 8.843], [4.01, 1.313, 10.825], [5.986, 2.767, 10.833], [5.977, 4.185, 8.83], [3.997, 11.121, 12.766], [4.003, 1.341, 14.696], [5.99, 2.8, 14.668], [5.974, 4.185, 12.732], [3.998, 5.653, 8.842], [4.01, 7.012, 10.808], [5.948, 8.417, 10.775], [5.978, 9.789, 8.822], [4.04, 5.601, 12.745], [4.003, 7.011, 14.678], [5.942, 8.42, 14.679], [5.978, 9.779, 12.72], [7.988, 0.008, 16.747], [7.992, 1.517, 18.682], [2.001, 2.939, 18.705], [2.001, 4.272, 16.657], [7.99, 0.098, 20.684], [7.99, 1.504, 22.688], [1.998, 2.917, 22.707], [1.996, 4.328, 20.71], [7.99, 0.092, 24.687], [7.991, 1.509, 26.679], [1.998, 2.924, 26.702], [1.998, 4.333, 24.702], [7.99, 0.112, 28.679], [7.982, 1.428, 30.733], [2.001, 2.837, 30.647], [1.996, 4.339, 28.706], [7.99, 5.68, 16.755], [7.992, 7.164, 18.7], [1.997, 8.58, 18.702], [2.007, 9.901, 16.65], [7.991, 5.742, 20.693], [7.99, 7.156, 22.689], [1.997, 8.569, 22.7], [1.997, 9.982, 20.702], [7.99, 5.744, 24.685], [7.992, 7.153, 26.681], [1.997, 8.568, 26.702], [1.998, 9.979, 24.7], [7.988, 5.759, 28.682], [7.987, 7.099, 30.721], [1.998, 8.501, 30.639], [1.997, 9.995, 28.696], [3.997, 0.023, 16.772], [3.994, 1.52, 18.703], [5.99, 2.935, 18.692], [5.99, 4.274, 16.643], [3.996, 0.094, 20.692], [3.996, 1.503, 22.691], [5.992, 2.918, 22.7], [5.994, 4.327, 20.699], [3.996, 0.092, 24.687], [3.995, 1.508, 26.677], [5.992, 2.921, 26.699], [5.992, 4.332, 24.698], [3.996, 0.107, 28.672], [4.004, 1.43, 30.716], [5.99, 2.854, 30.643], [5.994, 4.342, 28.698], [3.996, 5.707, 16.691], [3.994, 7.166, 18.672], [5.993, 8.576, 18.704], [5.983, 9.902, 16.657], [3.995, 5.74, 20.674], [3.996, 7.155, 22.679], [5.993, 8.57, 22.705], [5.993, 9.98, 20.705], [3.996, 5.747, 24.685], [3.994, 7.152, 26.691], [5.993, 8.565, 26.717], [5.992, 9.977, 24.711], [3.998, 5.756, 28.701], [3.999, 7.101, 30.745], [5.993, 8.526, 30.686], [5.994, 9.996, 28.714]]}, "run_times": ["r²SCAN+rVV10 relaxation of a strained layer in VASP, 2 runs (4 to 32 atoms): 65 to 771 s each on 16 vCPUs (Intel Xeon).", "r²SCAN and HSE06 levels of a strained layer in VASP, 2 runs (4 to 32 atoms): 246 to 361 s each on 16 vCPUs (AMD EPYC, Intel Xeon).", "r²SCAN levels of a strained layer, without and with spin–orbit coupling, in VASP, 2 runs (4 to 32 atoms): 62 to 299 s each on 16 vCPUs (Intel Xeon).", "r²SCAN relaxation of the superlattice in VASP (128 atoms): 1,374 s on 60 vCPUs (AMD EPYC)."]}